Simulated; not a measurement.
{"formula": "CaEu(CN2)Br2", "space_group": "Cm", "property": "relaxed structure and formation energy", "method": {"name": "r²SCAN", "program": "dft", "known_error": "On compounds other than oxides and halides in our tests, it missed measured formation enthalpies by 0.06 eV per atom and volumes by 1.6% on average. Its competing phases and elements may have used any of our builds. Put on one zero, their energies agreed within 0.13 meV per atom in nine of ten, but about one magnetic run in fifty ended in another state."}, "notes": ["A learned potential took the relaxation's first steps, and DFT finished it. No distortion of lower symmetry was looked for, except any that an order of spins or orbitals brings, so the crystal may be unstable against one.", "The hull is built from a list of measured and predicted phases of these elements, in the same method. Most of those were relaxed by a learned potential and then loosely by DFT, which in a few left the potential's cell as it was.", "A label such as N1 counts that element's sites, in the structure's order.", "Our list of phases has no other structure of this formula, so none was compared.", "r²SCAN can make the volume of a compound of divalent Eu 5% too small.", "r²SCAN can choose the wrong magnetic order, or give one to a crystal that really has none."], "caution": "Some of these results are doubtful; see the notes after them.", "values": {"formation_energy_eV_per_atom": -1.568, "energy_above_hull_meV_per_atom": 14, "cohesive_energy_eV_per_atom": 5.01, "band_gap_eV": 1.33, "gap_is_direct": true, "least_direct_gap_eV": 1.33, "density_g_per_cm3": 4.37, "volume_Å3_per_atom": 21.26, "magnetic_order": "ferromagnetic", "kind_of_order_is_decided_in_this_method": false, "net_moment_μB_per_formula_unit": 7.0, "dimensions_of_bonding": 3, "is_polar": true, "nearest_neighbours_Å": {"C–N": 1.23, "Ca–N": 2.48, "Eu–N": 2.58, "Ca–Br": 3.02, "Eu–Br": 3.05}, "neighbours": {"Ca": "3 N (1 at 2.48 and 2 at 2.51 Å) and 4 Br (2 at 3.02, 1 at 3.08 and 1 at 3.19 Å)", "Eu": "3 N (2 at 2.58 and 1 at 2.63 Å) and 4 Br (1 at 3.05, 2 at 3.06 and 1 at 3.23 Å)", "C": "2 N at 1.23 Å (180° apart)", "N1": "1 C at 1.23 Å, 2 Ca at 2.51 Å and 1 Eu at 2.63 Å", "N2": "1 C at 1.23 Å, 1 Ca at 2.48 Å and 2 Eu at 2.58 Å", "Br1": "3 Eu (1 at 3.05 and 2 at 3.06 Å) and 1 Ca at 3.19 Å", "Br2": "3 Ca (2 at 3.02 and 1 at 3.08 Å) and 1 Eu at 3.23 Å"}, "shortest_distances_of_other_pairs_Å": {"Ca–C": 3.22, "Eu–C": 3.31, "Ca–Eu": 3.86}, "lowest_mixture_of_other_formulas": [{"formula": "CaCN2", "space_group": "R-3m", "share_of_atoms": 0.571, "formation_energy_eV_per_atom": -1.025, "structure_is_from": "the Materials Project"}, {"formula": "EuBr2", "space_group": "P4/n", "share_of_atoms": 0.429, "formation_energy_eV_per_atom": -2.324, "structure_is_from": "the Materials Project"}], "energy_above_that_mixture_meV_per_atom": 14}, "structure": {"cell": {"a": 9.731, "b": 4.164, "c": 7.41, "beta": 97.51}, "sites": [["Ca", "2a", 0, 0, 0], ["Eu", "2a", 0.3673, 0, 0.5746], ["C", "2a", 0.686, 0, 0.7989], ["N", "2a", 0.5696, 0, 0.8469], ["N", "2a", 0.8025, 0, 0.7514], ["Br", "2a", 0.0585, 0, 0.434], ["Br", "2a", 0.3134, 0, 0.1347]], "relaxed_in": "r²SCAN", "before_relaxation": {"source": "a calculated one from the Open Quantum Materials Database", "space_group": "Cm", "cell": {"a": 9.71, "b": 4.121, "c": 7.227, "beta": 97.86}, "sites": [["Ca", "2a", 0, 0, 0], ["Eu", "2a", 0.3687, 0, 0.57], ["C", "2a", 0.6855, 0, 0.7906], ["N", "2a", 0.569, 0, 0.8425], ["N", "2a", 0.8018, 0, 0.7393], ["Br", "2a", 0.06, 0, 0.4315], ["Br", "2a", 0.3116, 0, 0.1327]]}}, "notes_on_the_results": {"notes": ["Through its 3 N and 4 Br, Ca shares edges with 2 Ca and 5 Eu, and corners with 4 Ca. Through its 3 N and 4 Br, Eu shares edges with 5 Ca and 2 Eu, and corners with 4 Eu. That count leaves out C.", "The formation energy is relative to fcc Ca, distorted bcc Eu (antiferromagnetic in r²SCAN), graphite, N₂ molecules and solid Br₂.", "The magnetic order is undecided, since the lowest states are too close to rank with confidence.", "The gap depends on the order: in r²SCAN and on the same k-points, another state, with opposed spins and no net moment, has a gap that is 0.08 eV wider.", "The band gap is direct, at the zone-boundary point k = (1, 0, 0). Both edges of the gap belong to the majority spin. r²SCAN puts europium's filled 4f states too high, so the real gap may be much wider than r²SCAN's. Here k is in the reciprocal axes of the conventional cell."]}, "run_times": {"relaxation_and_ground_state": ["The learned potential PET-OMat, first guess at the structure, which DFT may not use (7 atoms): 6 s on 4 vCPUs (AMD EPYC).", "r²SCAN single point, 11 runs (spin-polarised): from 9 s (7 atoms, 48 k-points, light settings) to 26 s (7 atoms, 240 k-points) on 4 vCPUs, summing to 3.2 min.", "r²SCAN single point, 3 runs (spin-polarised): from 16 s (14 atoms, 144 k-points) to 42 s (28 atoms, 72 k-points) on 16 vCPUs (Intel Xeon), summing to 76 s.", "r²SCAN relaxation (7 atoms, 72 k-points, spin-polarised, 6 steps): 8 s on 16 vCPUs (AMD EPYC).", "r²SCAN single point with band energies, 2 runs (7 atoms, 288 k-points, spin-polarised): 12 s (bands at 27 k-points) and 23 s (bands at 125 k-points) on 16 vCPUs.", "Together these used 45 vCPU-minutes."]}}